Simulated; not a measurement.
{"title": "Diffusion of Ni through ordered Ti₂CN, by Ti vacancies", "series": ["Guests in ordered Ti₂CN, on the Ti site", "Ni in conducting nitrides, on a metal's site"], "method": "Plane-wave PAW DFT in our DFT code, in a neutral periodic cell of the ideal crystal, of fixed size, at 0 K, with no zero-point energy or spin–orbit coupling. The learned potential PET-OMat-S 1.0 proposed starting structures, and gives none of the values. r²SCAN relaxed them with quicker settings: a 2×2×2 k-mesh, a smearing of 0.2 eV, coarser grids, larger cores for a host's late metals, and plane waves that fade out around 390 eV. r²SCAN's energies are single points at those structures, on a 6×6×6 mesh (interpolated from a coarser one) with that cutoff at 510 eV and a search for lower electronic and magnetic states, and are extrapolated from a smearing of 0.1 eV to none. PBEsol, RPBE and optB86b-vdW gave single points on the coarse mesh, with spin only where r²SCAN has moments and with those structures stretched to each one's own lattice, and take r²SCAN's correction for the mesh. HSE06 did likewise at r²SCAN's lattice, for r²SCAN's lowest form and highest saddle alone, though a hybrid on so coarse a mesh is unreliable in a conductor.", "search": "The potential found 31 forms and tried 149 paths between them. r²SCAN then made 17 relaxations, screened the saddles that could matter by single points, and made 7 climbing-image elastic bands, from bent starts. No saddle's vibrations were calculated. The search allows one vacancy, within 5.4 Å of the guest, and at most one host atom on a wrong site, so it leaves out clusters of vacancies. This is diffusion through the perfect lattice, while in a real film grain boundaries are often much faster.", "definitions": "The migration barrier is the highest saddle of the lowest path found on which the guest can travel without end, over the defect's lowest form. The pair has to travel as a whole, so the vacancy must also get round the guest, or leave it and come back. A binding energy is positive where the two attract. The activation energies are the highest saddle over the lone guest on its site, with and without the cost of making the vacancy, and hold at low temperature while few guests are paired. But where a vacancy costs less than the binding energy, most guests on these sites are paired in equilibrium, so the one with equilibrium vacancies counts from the pair, and equals the migration barrier. Clusters aren't allowed for. A guest that prefers another sort of site has to pay that difference too. A removed host atom joins its own pure element (hexagonal close-packed Ti; diamond; N₂ gas), so energies for different sites aren't for one equilibrium. A relaxation volume is by how much the defect would swell the crystal at a fixed shape (which the bulk modulus also assumes), and directions are on the conventional cell's three axes.", "known_errors": "Against measurements, the main method's activation energies with equilibrium vacancies, taken at a pure element's chemical potential or midway between the two and not at these records' narrower limits, were 51% off on average (2.25 eV, and at worst 101% too high, for Mo in MoSi₂) for 10 cases in TiC, ZrC, NbC, NiAl, MoSi₂, TiSi₂, CoSi₂ and TiN, and 9 were too high. That misses our mark for the values. The other functionals erred alike. The cell's size and the search's limits explain a part. The rest, which wasn't tested, is probably that real samples are off stoichiometry, and diffuse by clusters of defects or along boundaries. So diffusion in a real film may be many decades faster. The barrier wasn't checked apart from the other terms. In tests, a final mesh 1.6 times as dense moved 9 barriers by 0.01 eV on average (0.4% of their size, and 0.03 eV at most), and 21 vacancies' formation energies by 0.03 eV on average (1.4% of their size, and 0.13 eV at most). Cells of twice the size moved 14 barriers by 0.09 eV on average (3.0% of their size, and 0.39 eV at most), and 12 vacancies' formation energies by 0.07 eV on average (2.3% of their size, and 0.29 eV at most). VASP in our DFT code's place moved 7 barriers by 0.01 eV on average (0.3% of their size, and 0.02 eV at most), and 4 vacancies' formation energies by 0.01 eV on average (0.3% of their size, and 0.02 eV at most). The search can miss a lower path or form. Of 53 routes that a test searched again, twice as hard and with other potentials, 4 ended with a saddle or a resting form over 0.1 eV lower, and 2 with one that much higher, by up to 23% of the barrier. Binding energies are less sure in proportion. The denser mesh moved 7 of them by 0.03 eV on average (9% of their size, and 0.06 eV at most), and the larger cells moved 10 by 0.04 eV (10%, and 0.14 eV at most).", "host": {"name": "ordered Ti₂CN", "structure": "rock salt with C and N in the γ-LiFeO₂ order, as a model of the random alloy", "space_group": "I4_1/amd (141)", "r²SCAN lattice constants, Å": [4.272, 4.272, 8.582], "r²SCAN bulk modulus, GPa": 280, "supercell": "128 sites, at least 12.08 Å from their images", "formation energy, eV per atom": {"r²SCAN": -1.54, "PBEsol": -1.47, "RPBE": -1.24, "optB86b-vdW": -1.49}, "r²SCAN mean Bader charges, e": {"Ti": 1.83, "C": -1.9, "N": -1.76}}, "values": {"migration barrier, eV": {"r²SCAN": 3.53, "PBEsol": 3.41, "RPBE": 3.07, "optB86b-vdW": 3.34, "HSE06": 3.75}, "vacancy's formation energy, eV": {"against pure Ti": {"r²SCAN": 5.65, "PBEsol": 6.03, "RPBE": 5.2, "optB86b-vdW": 5.8}}, "activation energy with equilibrium vacancies, eV": {"against pure Ti": {"r²SCAN": 9.13, "PBEsol": 9.28, "RPBE": 8.16, "optB86b-vdW": 8.99}}, "binding energy of the lowest pair, eV": {"r²SCAN": 0.05, "PBEsol": 0.15, "RPBE": 0.12, "optB86b-vdW": 0.15}, "activation energy at a fixed concentration of vacancies, eV": {"r²SCAN": 3.48, "PBEsol": 3.26, "RPBE": 2.95, "optB86b-vdW": 3.19}, "r²SCAN binding energy of a pair 5.24 Å apart, partly with the quicker settings, eV": -0.04, "the path's highest hop that moves the guest": {"note": "Only converged hops that the travel needs count here, and not any that merely lead to its start, so the printed path can have a higher one.", "in which": "the guest moves 2.89 Å", "its top over the lowest pair, eV": {"r²SCAN": 1.43, "PBEsol": 1.13, "RPBE": 1.07, "optB86b-vdW": 1.11}}, "directions": "That barrier is for travel along [0 1 0] or any equivalent. A vacancy that goes further than 5.4 Å from the guest wasn't tried, and might open more directions at that barrier.", "migration barrier in all three dimensions (an upper bound), eV": {"r²SCAN": 3.58, "PBEsol": 3.41, "RPBE": 3.08, "optB86b-vdW": 3.34}, "agreement": "r²SCAN, PBEsol, RPBE and optB86b-vdW put the migration barrier from 3.07 to 3.53 eV, a spread of 13% of r²SCAN's value."}, "rates": {"about": "Each is log₁₀ of a rate in s⁻¹, as ν exp(−E/kT) with that functional's energy. ν is 6.4 THz, the frequency in a sine-shaped well of the limiting hop's r²SCAN height, length and mass. That leaves out the entropy and the number of equivalent hops, which can add two or more decades, and an error of 0.1 eV is 0.75 decades at 400 °C.", "one pair's passages over the highest saddle": {"100 °C": {"r²SCAN": -34.9, "PBEsol": -33.2, "RPBE": -28.7, "optB86b-vdW": -32.3}, "400 °C": {"r²SCAN": -13.6, "PBEsol": -12.7, "RPBE": -10.2, "optB86b-vdW": -12.2}, "800 °C": {"r²SCAN": -3.8, "PBEsol": -3.2, "RPBE": -1.6, "optB86b-vdW": -2.9}}}, "the lowest form, in r²SCAN": {"form": "The guest is on a site of Ti, 0.02 Å from its centre. Empty site: Ti (4.2 Å from the guest).", "guest's nearest atoms' distances, Å": {"C": [2.05, 2.13, 2.13], "N": [2.2, 2.2, 2.22]}, "guest's Bader charge, e": 0.9, "guest's Bader volume, Å³": 8.7, "guest's moment, μB": 1.19, "relaxation volume, Å³": -2.7, "atoms around the guest (x y z from it, Å)": "C 0.00 0.00 2.05; C 0.00 2.13 -0.05; C 0.00 -2.13 -0.05; N -2.20 0.00 -0.05; N 2.20 0.00 -0.05; N 0.00 0.00 -2.22; Ti 0.00 2.07 2.11; Ti 0.00 -2.07 2.11; Ti -2.13 2.10 -0.06; Ti 2.13 2.10 -0.06; Ti -2.13 -2.10 -0.06; Ti 2.13 -2.10 -0.06; Ti -2.10 0.00 2.15; Ti 2.10 0.00 2.15; Ti 0.00 2.11 -2.15; Ti 0.00 -2.11 -2.15; Ti -2.12 0.00 -2.20; Ti 2.12 0.00 -2.20"}, "the highest saddle, in r²SCAN": {"on a hop in which": "an atom of Ti moves 2.83 Å", "that atom's nearest atoms' distances, Å": {"N": [1.83, 2.33], "C": [1.96, 2.04]}, "guest's nearest atoms' distances, Å": {"C": [1.89, 2.07, 2.19], "N": [2.1, 2.3]}, "guest's Bader charge, e": 0.59, "guest's Bader volume, Å³": 9.3, "guest's moment, μB": 0.73, "relaxation volume, Å³": 3.8, "atoms around the guest (x y z from it, Å)": "C 0.14 -0.10 1.88; C 0.13 2.02 -0.42; N -2.06 -0.09 -0.43; C 0.20 -2.16 -0.35; N 2.25 -0.21 -0.43; Ti 0.87 -1.20 -2.02; Ti 0.15 2.02 1.73; Ti -2.00 -0.11 1.78; Ti 0.14 -2.23 1.73; N -0.09 0.13 -2.83; Ti -1.98 2.00 -0.44; Ti 2.26 -0.13 1.75; Ti -1.94 -2.17 -0.50; Ti 2.24 1.90 -0.49; Ti 0.15 2.04 -2.55; Ti -2.03 -0.10 -2.60; N -1.99 2.02 1.75; Ti 2.41 -2.33 -0.31; N -1.99 -2.23 1.73; N 2.26 2.01 1.72"}, "path": {"about": "Energies here are r²SCAN's with the quicker settings, over form A, which is the lowest with the final ones. These hops can be repeated without end, and each round advances the guest by 2.14 Å along [0 1 0] on average.", "forms": {"A": {"energy, eV": 0.0, "form": "The guest is on a site of Ti, 0.02 Å from its centre. Empty site: Ti (4.2 Å from the guest)."}, "B": {"energy, eV": 0.1, "form": "The guest is on a site of Ti, 0.22 Å from its centre. Empty site: Ti (2.8 Å from the guest)."}, "C": {"energy, eV": 0.31, "form": "The guest is on a site of Ti, 0.06 Å from its centre. Empty site: Ti (3.0 Å from the guest)."}, "D": {"energy, eV": 0.28, "form": "The guest is on a site of Ti, 0.11 Å from its centre. Empty site: Ti (3.0 Å from the guest)."}}, "hops": [{"from": "B", "to": "C", "in which": "the guest moves 2.77 Å", "top, eV": 1.59}, {"from": "C", "to": "D", "in which": "an atom of Ti moves 2.83 Å", "top, eV": 3.49}, {"from": "D", "to": "D", "in which": "the guest moves 2.89 Å", "top, eV": 1.4}, {"from": "D", "to": "C", "in which": "an atom of Ti moves 2.83 Å", "top, eV": 3.49}, {"from": "C", "to": "B", "in which": "the guest moves 2.77 Å", "top, eV": 1.59}]}, "run_times": ["r²SCAN relaxation of the perfect supercell, in our DFT code (128 atoms): 63 s on 16 vCPUs (AMD EPYC).", "r²SCAN single points at the full cutoff, on the fine mesh with a search for lower electronic states, and on the coarse mesh, in our DFT code, 8 runs (127 to 128 atoms): 733 to 1,407 s each on 16 vCPUs (AMD EPYC, Intel Xeon).", "single points in PBEsol, RPBE, optB86b-vdW, in our DFT code, 4 runs (127 to 128 atoms): 143 to 20,430 s each on 8 vCPUs (AMD EPYC, Intel Xeon).", "relaxations of a reference crystal or molecule in each functional, in our DFT code, 10 runs (1 to 8 atoms): 5 to 119 s each on 8 vCPUs (AMD EPYC).", "a search for forms and paths with the learned potential PET-OMat-S 1.0, which only proposes structures (127 atoms): 1,176 s on 8 vCPUs (Intel Xeon).", "a stretch of the search for the lowest path, which is many r²SCAN relaxations and elastic bands, in our DFT code, 5 runs (127 atoms): 1,048 to 4,965 s each on 16 vCPUs (AMD EPYC, AMD EPYC 9755, Intel Xeon).", "single points in HSE06, in our DFT code (127 atoms): 124 s on one H100.", "a search for single sites' forms with the learned potential PET-OMat-S 1.0, which only proposes structures, 2 runs (127 to 128 atoms): 108 to 212 s each on 4 vCPUs (AMD EPYC, Intel Xeon).", "r²SCAN relaxations of one site, in our DFT code, 2 runs (127 to 128 atoms): 411 to 420 s each on 8 vCPUs (AMD EPYC)."]}